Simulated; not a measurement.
{"formula": "ZnAl2TeSe3", "space_group": "P1", "property": "refractive index and optical absorption", "method": {"name": "r²SCAN+rVV10 by independent particles, moved to HSE06's gap, without excitons, local fields, phonons or spin–orbit coupling", "program": "dft", "known_error": "In our tests on 54 crystals with direct gaps over 1.2 eV, it missed the refractive index measured below the gap by 3% on average, while Abbe numbers were about a quarter too high, and absorption near the edge was often only half the measured."}, "notes": ["If p, d or f levels of Te form a band edge, spin–orbit coupling mixes them, which can shrink the spread between polarisations.", "The onsets share the error of HSE06's gap. In our tests on 150 semiconductors to which it gave 1 to 4 eV, HSE06 missed the measured gap by 0.3 eV on average, and was up to about 1 eV too narrow in ionic ones.", "The remaining notes are on the crystal's structure and ground state.", "The gap in r²SCAN+rVV10 is typically 20 to 30% too narrow, by our tests."], "caution": "Some of these results are doubtful; see the notes after them.", "structure": {"cell": {"a": 5.656, "b": 5.677, "c": 6.763, "alpha": 113.44, "beta": 113.76, "gamma": 91.06}, "sites": [["Zn", "1a", 0, 0, 0], ["Al", "1a", 0.2241, 0.7376, 0.4853], ["Al", "1a", 0.4845, 0.5175, 0.0025], ["Te", "1a", 0.618, 0.1393, 0.7199], ["Se", "1a", 0.1069, 0.6142, 0.7402], ["Se", "1a", 0.377, 0.3851, 0.2583], ["Se", "1a", 0.8605, 0.882, 0.2575]], "relaxed_in": "r²SCAN+rVV10", "starting_structure": "a calculated one from the Open Quantum Materials Database"}, "values": {"refractive_index_at_long_wavelengths": 2.49, "electronic_permittivity": 6.18, "refractive_index_at_589_nm": 2.64, "refractive_index_at_589_nm_by_polarisation": {"at 44° from a": 2.62, "at 46° from b": 2.64, "at 46° from c": 2.65}, "birefringence_at_long_wavelengths": 0.019, "birefringence_at_589_nm": 0.03, "abbe_number": 13, "onset_of_direct_absorption_at_1_per_μm_eV": 3.09, "onset_above_band_gap_eV": 0.27, "onset_of_direct_absorption_at_10_per_μm_eV": 3.75, "direct_absorption_at_589_nm_per_μm": 0, "efficiency_of_an_ideal_solar_cell_0.5_μm_thick_by_direct_absorption_percent": 4.3}, "ground_state": {"method": "r²SCAN+rVV10", "program": "dft", "energy_above_hull_meV_per_atom": 14, "magnetic_order": "none"}, "notes_on_the_results": {"notes": ["Every transition is moved up by 0.43 eV, which makes the least direct gap 2.84 eV, as in HSE06. That is also its band gap, to within 0.02 eV.", "The transition across r²SCAN+rVV10's least direct gap, at Γ, is allowed: its Kane energy 2|p|²/m is 1.92 eV, as a mean over polarisations.", "Some polarisation reaches 1 per μm at 2.87 eV, and at 3.15 eV all of them do, a spread of 0.28 eV. The first polarisation lies at 19° from c and the last at 50° from a, 71° apart.", "Up to 10 eV, the mean ε₂, smoothed, has a peak of 13 at 6.1 eV.", "Sunlight (AM1.5G) offers 2.9 mA/cm² above the band gap of 2.82 eV, of which a film 500 nm thick on a mirror, with no reflection at its front, absorbs 1.9. With only the radiative loss of a perfect absorber with that gap, a film's efficiency would be 4.3%.", "Spin–orbit coupling, which is left out, narrows the least direct gap by 0.13 eV, and may move the onsets by as much. The Abbe number would be lower, with the edge so near to blue light."]}, "run_times": {"this_property": ["HSE06 single point with band energies (7 atoms, 4×4×4 k-mesh, bands at 1 k-point): 33 s on 16 vCPUs (AMD EPYC).", "r²SCAN+rVV10 single point with independent-particle optics, 2 runs (7 atoms, 100 k-points): 48 s (1 k-point for the optics, 13 empty bands) and 8.1 min (33 empty bands) on 4 vCPUs (AMD EPYC).", "Together these used 45 vCPU-minutes."]}}